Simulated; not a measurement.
{"formula": "ZnO2", "space_group": "Pa-3", "property": "point defect", "of": {"defect": "N on O's site"}, "method": {"name": "HSE06 supercell at one k-point, with the atoms held where r²SCAN left them after a search in PBEsol, and corrected for its size", "program": "VASP 6.6.1, with our DFT code for the band gap and the permittivities, and pydefect 0.10.1 for the correction", "known_error": "Only two deep acceptors' levels were checked, which were 0.06 and 0.13 eV deeper than measured."}, "notes": ["Charges from +1 to −1 were calculated, in a supercell of 96 atoms whose images lie 9.7 Å apart. There, at one mean-value k-point, away from Γ, VASP relaxed nine defect structures with PBEsol, and then, with r²SCAN, the best at each charge that the defect held. A relaxation stops, often at its first step in the second functional, once it is predicted to gain under 4 meV more in the first or 8 meV in the second, and that gain is counted. One that runs out of steps may have up to 50 meV left. The size correction (after Kumagai and Oba) uses a static permittivity of 9.9.", "Only the nearest neighbours are listed, so longer bonds may be left out.", "The remaining notes are on the crystal's structure and ground state.", "The gap in r²SCAN is typically 20 to 30% too narrow, by our tests."], "caution": "Some of these results are doubtful; see the notes after them.", "values": {"host_band_gap_eV": 4.47, "stable_charges": [1, 0, -1], "transition_levels": [{"charges": "+1/0", "above_valence_band_eV": 0.52, "below_conduction_band_eV": 3.95}, {"charges": "0/-1", "above_valence_band_eV": 2.13, "below_conduction_band_eV": 2.34}]}, "structure": {"cell": {"a": 4.873}, "sites": [["Zn", "4a", 0, 0, 0], ["O", "8c", 0.4122, 0.4122, 0.4122]], "relaxed_in": "r²SCAN", "starting_structure": "a calculated one from the Materials Project"}, "ground_state": {"method": "r²SCAN", "program": "our DFT code", "energy_above_hull_meV_per_atom": 213, "magnetic_order": "none"}, "notes_on_the_results": {"notes": ["VASP then ran HSE06 on four of the defect's structures and on the perfect cell, with the atoms held. Those are the states that were stable in r²SCAN or might become so, and the hybrid hasn't tested any other charge. The valence-band top is the perfect cell's highest level, moved by r²SCAN's step from its k-point to the true top, and the gap of 4.5 eV is HSE06's by our DFT code.", "As the Fermi level rises through the gap, the defect's charge goes from +1 to 0, then −1. (+1/0) lies 0.52 eV above the valence-band top and 3.95 eV below the conduction-band bottom. (0/−1) lies 2.13 eV above the valence-band top and 2.34 eV below the conduction-band bottom.", "Counting from the valence-band top, the study from r²SCAN's energies, in the same gap, has (+1/0) at 0.77 eV; (0/−1) at 2.09 eV.", "At a charge of −1, it has 2 O at 1.45 Å, where O had 1 O at 1.48 Å, and lies 0.3 Å off the site, and one O atom has moved 1.3 Å towards the defect's site. At a charge of 0, with one unpaired electron and 54% of the atoms' spin on one N, it has 2 O at 1.36 Å, where O had 1 O at 1.48 Å, and lies 0.4 Å off the site, and one O atom has moved 1.4 Å towards the defect's site. At a charge of +1, it has 2 O at 1.29 Å, where O had 1 O at 1.48 Å, and lies 0.4 Å off the site, and one O atom has moved 1.5 Å towards the defect's site.", "At a charge of +1, HSE06 leaves a force of 2.9 eV/Å, net of any in the perfect cell, on an atom, so that state might gain up to some tenths of an eV by relaxing.", "HSE06 often makes so wide a gap too narrow, by a few tenths of an eV or, in the widest, by over 2 eV, so levels may lie further from one edge or both than is given, and one just inside the true gap may be missed.", "The remaining notes are on the crystal's structure and ground state.", "Learned potentials relaxed some other structures of this formula and put them higher, and DFT didn't calculate them, so one may still be lower."]}, "run_times": {"this_property": ["Our DFT code, r²SCAN single point (12 atoms, 5×5×5 k-mesh): 4 s on 4 vCPUs (AMD EPYC).", "Our DFT code, HSE06 single point with band energies, 2 runs (12 atoms, 5×5×5 k-mesh): 24 s (bands at 1 k-point) and 27 s (bands at 2 k-points) on 16 vCPUs.", "Our DFT code, r²SCAN single point with band energies (12 atoms, 250 k-points, bands at 4 k-points): 5 s on 4 vCPUs (AMD EPYC).", "Our DFT code, r²SCAN DFPT Γ-point phonons, permittivity and Born charges with their ground state (12 atoms, 5×5×5 k-mesh, further k-points of its own for the field's response): 15 s on 16 vCPUs (AMD EPYC).", "pydefect, finite-size charge corrections, 23 runs: 2 to 4 s each on 4 vCPUs (AMD EPYC), summing to 75 s.", "Its runs, timed or not, include those on the perfect crystal, and the semilocal search for the defect's structures."]}}